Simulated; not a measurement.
{"formula": "PuHCl4", "space_group": "P-1", "property": "magnetic ordering temperature, exchange couplings and magnons", "method": {"name": "r²SCAN+rVV10 fit to collinear orders' energies, with a classical Monte Carlo", "program": "The DFT code and UppASD 6.0.2", "known_error": "Our tests had too few crystals with such spins to give its error."}, "notes": ["These values belong to the calculated collinear order, which may well not be the real one, and another order would have others.", "The couplings are from the energies of collinear orders, with the relaxed crystal held. 23 runs were made, in cells of up to 48 atoms. The k-meshes have 18 to 48 points.", "The Curie–Weiss temperature is much rougher than an ordering temperature, and can have the wrong sign where couplings compete.", "With the same couplings, quantum spins S would have mean-field and Curie–Weiss temperatures (S + 1)/S times as large as these classical ones.", "The remaining notes are on the crystal's structure and ground state.", "A partly filled 5f shell has several states in r²SCAN, and a calculation can end in one that is up to 0.1 eV per atom above the lowest, with another gap and another ranking of the magnetic orders. An order of the 5f electrons can distort a crystal far more here than it really does: in our tests it strained a cubic one by 3.5%.", "r²SCAN puts the filled 5f levels of plutonium too high and the empty ones too low, so the real gap may be much wider than r²SCAN's, as it was by 1.5 to 2 eV in our tests of three dioxides.", "With spin–orbit coupling a gap in r²SCAN+rVV10 is usually too narrow, so it needn't be nearer the real one than the gap without.", "r²SCAN+rVV10 can choose the wrong magnetic order, or give one to a crystal that really has none."], "caution": "The crystal's structure or ground state is in some doubt; see the notes after the results.", "structure": {"cell": {"a": 6.227, "b": 7.086, "c": 7.165, "alpha": 108.33, "beta": 102.09, "gamma": 97.78}, "sites": [["Pu", "2i", 0.0223, 0.3091, 0.1855], ["H", "2i", 0.4517, 0.2052, 0.4743], ["Cl", "2i", 0.2404, 0.077, 0.9393], ["Cl", "2i", 0.2497, 0.1007, 0.4495], ["Cl", "2i", 0.2723, 0.6125, 0.5688], ["Cl", "2i", 0.2756, 0.6055, 0.0914]], "relaxed_in": "r²SCAN+rVV10", "starting_structure": "a calculated one from the Alexandria database"}, "values": {"curie_temperature_K": null}, "ground_state": {"method": "r²SCAN+rVV10", "program": "dft", "energy_above_hull_meV_per_atom": 53, "magnetic_order": "ferromagnetic", "kind_of_order_is_decided_in_this_method": false}, "notes_on_the_results": {"notes": ["Because of the f moments of Pu, none of the figures below is given as a value.", "They are fitted to E = −Σ J e·e over pairs of unit vectors, so a positive J favours parallel spins. There are 14 couplings, out to 8.5 Å, which take in those of longer bonds. Of the couplings, 4 are too small to tell from none, and taken as none. The fit misses the energies by 0.01 meV per spin, where those energies span 3.2 meV per spin. The spins are Pu 5.0 μB, by the orders' net moments. Spin–orbit coupling is left out, and the functional describes the f moments of Pu badly, so what follows may be far from the truth.", "The chief couplings in meV, each with the first atom's number of such neighbours: Pu–Pu +1.52 (1 at 4.29 Å), +1.02 (1 at 4.35 Å), +0.51 (1 at 4.56 Å), +0.05 (2 at 6.23 Å), +0.05 (1 at 6.31 Å), +0.02 (1 at 6.80 Å), +0.08 (2 at 7.09 Å), +0.02 (2 at 7.16 Å), +0.04 (1 at 7.52 Å), +0.02 (2 at 8.45 Å).", "All of one atom's couplings add up to: Pu +3.49 meV.", "In the model this order is stable against every small turn, so no spiral, canting or other order lies lower.", "In a classical Monte Carlo (UppASD) it orders at 7.4 K, against 14 K in mean field. The Curie–Weiss temperature is +14 K for these classical spins.", "Magnons, by UppASD's linear spin-wave theory without anisotropy: their band is 2.6 meV wide, and the stiffness D of ħω = Dq² is 4.1 meV Å², the geometric mean of three principal values that run from 1.7 to 8.5. That is an exchange stiffness A of 0.06 pJ/m.", "The remaining notes are on the crystal's structure and ground state.", "The crystal's relaxation began in space group C2/c with 12 atoms in the primitive cell, and didn't keep that symmetry.", "The ground state's moments on plutonium are the spins alone, without the orbital moments that spin–orbit coupling brings. The real moments on plutonium, and their order, may be quite different, or they may vanish.", "The magnetic order is undecided, since the lowest states are too close to rank with confidence.", "The gap depends on the order: in r²SCAN+rVV10 and on the same k-points, another state, with opposed spins and no net moment, has a gap that is 0.06 eV wider."]}, "run_times": {"this_property": ["r²SCAN+rVV10 single point, 23 runs (spin-polarised): from 1.8 min (24 atoms, 48 k-points) to 10 min (48 atoms, 24 k-points) on 16 vCPUs, summing to 2.0 h.", "UppASD, classical Heisenberg Monte Carlo temperature scan with the model's ground state and spin waves (4 spins and 28 couplings per cell, supercells of some thousands of spins): 36 s on 16 vCPUs (AMD EPYC).", "Together these used 31 vCPU-hours."]}}